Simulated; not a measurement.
{"formula": "Rb2Ce2USe6", "space_group": "C2/m", "property": "effective masses", "method": {"name": "r²SCAN+rVV10 without spin–orbit coupling or phonons, as the bare bands' conductivity masses, averaged over each edge's carriers at 300 K", "program": "The DFT code and BoltzTraP2 26.3.1"}, "notes": ["A carrier's mass is the harmonic mean over directions.", "The distance to the next band is the least at one k-point, among the states within 0.1 eV of the edge.", "A density-of-states mass is that of one band with both spins which would hold as many carriers.", "The moments are held in their order, which a real crystal may have lost at 300 K. Another order, even of nearly the same energy, can halve or double a heavy mass.", "Values are capped at 50 mₑ. A heavier mass is only rough, and the interpolation's noise can make it far too light.", "In reality an actinide's 5f bands are much changed by spin–orbit coupling and by correlation, which are left out, so the figures for any edge that is made of them are only a rough guide.", "Coordinates of k are in the reciprocal axes of the conventional cell.", "The remaining notes are on the crystal's structure and ground state.", "r²SCAN leaves the 4f electron of trivalent Ce at the Fermi level, which can make an insulator a metal. A partly filled 4f shell has several states in r²SCAN, and a calculation can end in one that is up to 0.1 eV per atom above the lowest.", "A partly filled 5f shell has several states in r²SCAN, and a calculation can end in one that is up to 0.1 eV per atom above the lowest, with another gap and another ranking of the magnetic orders.", "The ground state's moments on uranium are the spins alone, without the orbital moments that spin–orbit coupling brings. The real moments on uranium, and their order, may be quite different, or they may vanish.", "r²SCAN puts the filled 5f levels of uranium too high and the empty ones too low, so the real gap may be much wider than r²SCAN's.", "r²SCAN+rVV10 can choose the wrong magnetic order, or give one to a crystal that really has none."], "caution": "Some of these results are doubtful; see the notes after them.", "values": {"electron_mass_mₑ": 21, "electron_masses_by_direction_mₑ": {"along b": 8.0, "at 6° from a": "over 50", "at 6° from the normal to the ab plane": "over 50"}, "electron_density_of_states_mass_mₑ": 12, "effective_density_of_conduction_states_at_300_K_per_cm3": 1.1e+21, "conduction_bottom_at": "zone-boundary point k = (0.5, 0.5, −0.5)", "distance_to_the_next_conduction_band_of_its_spin_eV": 0.06, "distance_to_the_conduction_bottom_of_the_other_spin_eV": 0.83, "hole_mass_mₑ": "over 50", "hole_masses_by_direction_mₑ": {"along a": 32, "along b": "over 50", "normal to the ab plane": "over 50"}, "hole_density_of_states_mass_mₑ": 14, "effective_density_of_valence_states_at_300_K_per_cm3": 1.3e+21, "valence_top_at": "Γ", "distance_to_the_next_valence_band_of_its_spin_eV": 0.0, "distance_to_the_valence_top_of_the_other_spin_eV": 1.62}, "structure": {"cell": {"a": 7.477, "b": 12.903, "c": 8.365, "beta": 107.69}, "sites": [["Rb", "4g", 0, 0.1701, 0], ["Ce", "4h", 0, 0.3336, 0.5], ["U", "2c", 0, 0, 0.5], ["Se", "4i", 0.2517, 0, 0.304], ["Se", "8j", 0.2269, 0.1613, 0.6965]], "relaxed_in": "r²SCAN+rVV10", "starting_structure": "a calculated one from the Alexandria database"}, "ground_state": {"method": "r²SCAN+rVV10", "program": "dft", "energy_above_hull_meV_per_atom": 25, "magnetic_order": "ferromagnetic", "kind_of_order_is_decided_in_this_method": false}, "notes_on_the_results": {"notes": ["Electrons, whose edge lies at the zone-boundary point k = (0.5, 0.5, −0.5): 7.95 mₑ along b, 73 at 6° from a and 340 at 6° from the normal to the ab plane, with a harmonic mean of 21.1. Their density-of-states mass, that of one band with both spins which would hold as many carriers as all their valleys do, is 12.3 mₑ. At the edge's own wavevector, the next band of its spin lies 0.20 eV higher. Among the states within 0.1 eV of the edge, that vertical distance falls to about 0.06 eV. The other spin's edge lies about 0.83 eV higher.", "Holes, whose edge lies at Γ: 32.3 mₑ along a, 70 along b and 3000 normal to the ab plane, with a harmonic mean of 66. Their density-of-states mass, that of one band with both spins which would hold as many carriers as all their valleys do, is 14.0 mₑ. At the edge's own wavevector, the next band of its spin lies 0.07 eV lower. Among the states within 0.1 eV of the edge, that vertical distance falls to zero. The other spin's edge lies about 1.62 eV lower.", "The gap of these bands, 0.28 eV, is well under HSE06's, 2.49, so their edges may be other states than the real ones, or have other shapes.", "The conduction band may be cerium's 4f, which r²SCAN misplaces.", "The remaining notes are on the crystal's structure and ground state.", "The magnetic order is undecided, since no other order was obtained on this structure."], "on_the_method": {"known_error": "We have no test on magnets or on bands as narrow as its electrons' and holes', whose masses depend strongly on the functional, and whose real carriers often hop as small polarons."}}, "run_times": {"this_property": ["r²SCAN+rVV10 single point with band energies, 4 runs (11 atoms, 100 k-points, spin-polarised): from 46 s to 2.9 min (both of those: bands at 320 k-points) on 16 vCPUs, summing to 6.4 min.", "BoltzTraP2, band interpolation and Boltzmann transport (11 atoms, 5 bands, 356 irreducible k-points): 3 s on 4 vCPUs (AMD EPYC).", "Together these used 1.7 vCPU-hours."]}}